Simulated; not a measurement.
{"formula": "(C6H10N2)Cl2", "space_group": "P-1", "property": "effective masses", "method": {"name": "r²SCAN+rVV10 without spin–orbit coupling or phonons, as the bare bands' conductivity masses, averaged over each edge's carriers at 300 K", "program": "The DFT code and BoltzTraP2 26.3.1", "known_error": "We have no test on crystals of molecules or on bands as narrow as its electrons', whose masses depend strongly on the functional, and whose real carriers often hop as small polarons."}, "notes": ["A carrier's mass is the harmonic mean over directions.", "The distance to the next band is the least at one k-point, among the states within 0.1 eV of the edge.", "Coordinates of k are in the reciprocal axes of the conventional cell.", "The remaining notes are on the crystal's structure and ground state.", "In a crystal of molecules, the gap in r²SCAN+rVV10 was typically 35 to 45% narrower than by G₀W₀ in our tests."], "values": {"electron_mass_mₑ": 3.0, "electron_masses_by_direction_mₑ": {"at 10° from a": 1.5, "at 17° from the normal to the ac plane": 3.8, "at 4° from the normal to the ab plane": 16}, "electron_density_of_states_mass_mₑ": 4.6, "effective_density_of_conduction_states_at_300_K_per_cm3": 2.5e+20, "conduction_bottom_at": "zone-boundary point k = (0, 0.5, 0)", "distance_to_the_next_conduction_band_eV": 0.17, "hole_mass_mₑ": 2.1, "hole_masses_by_direction_mₑ": {"at 19° from [10−1]": 1.0, "at 21° from [101]": 2.9, "at 11° from the normal to the ac plane": 11}, "hole_density_of_states_mass_mₑ": 3.0, "effective_density_of_valence_states_at_300_K_per_cm3": 1.3e+20, "valence_top_at": "zone-boundary point k = (0.5, 0, 0.5)", "distance_to_the_next_valence_band_eV": 0.31}, "structure": {"cell": {"a": 4.241, "b": 5.781, "c": 8.569, "alpha": 71.05, "beta": 75.87, "gamma": 78.87}, "sites": [["C", "2i", 0.0676, 0.4336, 0.1579], ["C", "2i", 0.0697, 0.7283, 0.8873], ["C", "2i", 0.1392, 0.6608, 0.0475], ["H", "2i", 0.0696, 0.6687, 0.5804], ["H", "2i", 0.1238, 0.905, 0.7985], ["H", "2i", 0.2503, 0.7825, 0.0857], ["H", "2i", 0.2606, 0.487, 0.3425], ["H", "2i", 0.2851, 0.1868, 0.3485], ["N", "2i", 0.1422, 0.3583, 0.3255], ["Cl", "2i", 0.4401, 0.8011, 0.3707]], "relaxed_in": "r²SCAN+rVV10", "starting_structure": "a measured one from the Crystallography Open Database"}, "ground_state": {"method": "r²SCAN+rVV10", "program": "dft", "energy_above_hull_meV_per_atom": 147, "magnetic_order": "none"}, "run_times": {"this_property": ["r²SCAN+rVV10 single point with band energies, 5 runs (20 atoms, 60 k-points): from 7 s (bands at 142 k-points) to 9 s (bands at 320 k-points) on 16 vCPUs, summing to 41 s.", "BoltzTraP2, band interpolation and Boltzmann transport (20 atoms, 5 bands, 665 irreducible k-points): 13 s on 4 vCPUs (AMD EPYC).", "Together these used 12 vCPU-minutes."]}}